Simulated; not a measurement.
{"step": "CH3CH(CH3)NC(CH3)NC(CH2)CH2* + O* → CH3C(CH3)NC(CH3)NC(CH2)CH2* + OH*", "face": "Cu(111)", "about": "Part of a network of reactions for the thermal atomic layer deposition of Cu on itself. The slab was cut from the crystal at rev-vdW-DF2's lattice (a = 3.608 Å), and is 6.2 Å thick, with its lowest 50% of atoms held. In rev-vdW-DF2's tests of this slab with Cl, CO and an adatom, a finer k-mesh than the energies' moved an energy of adsorption by up to 0.02 eV (1.4%), a wider cell (where the site was the same) by 0.03 eV (2.2%), and more held layers by 0.04 eV (3.0%), where the percentages are of those energies' mean size.", "method": "Plane-wave PAW DFT in our DFT code. rev-vdW-DF2 made the structures and vibrations, from starts that learned potentials proposed, and r²SCAN+rVV10, optB88-vdW and RPBE are single points on those structures. optB88-vdW is close kin to rev-vdW-DF2, so their agreement shows little, and RPBE has no dispersion, so it binds large fragments too weakly. A star marks what is adsorbed. Each fragment is alone in its cell on a clean face, where a film that grows is crowded and rough. Energies are electronic, with no zero-point energy unless they say so. The slab is Cu100, with its lowest 50 atoms held, in a cell of 1.41 nm² by 25 Å, with a dipole correction. Its k-mesh is 2×2 shifted for structures and 3×3 shifted for energies, which are extrapolated from a Gaussian smearing of 0.2 eV. Each energy had a search for lower electronic states. rev-vdW-DF2's also tested for a magnet, and the other methods have spin only where it found one. Wavenumbers are with the slab held still, so by the reduced mass the stretch of a bond to one of its atoms is too low, by up to about half where that atom is much the lighter. Reactants and products are each at their lowest found, and apart, from runs that aren't among those timed here. Atoms count as bonded within 1.22 times the sum of their covalent radii plus 0.1 Å, and hollows of different stacking aren't told apart.", "search": "The learned potential PET-MAD began 18 scans and 40 guesses with the bonds half made, and refined the lowest, which it also tried at 24 other places. Another learned potential climbed from 32 copies of the lowest tops. DFT tried 4 of the lowest paths, and a lower one may exist. Moves between sites and conformers are taken to be faster than the step. One calculator jumped between all these structures, which is the likely cause of any warning on its trajectory's energy.", "known_errors": ["Against 15 barriers of small molecules on Ru, Rh, Ir and NiAl, derived from measurements (three are those of functionals that match molecular beams, one of them RPBE), the mean absolute error was 0.41 eV (46% of the mean size) in rev-vdW-DF2, 0.50 (55%) in r²SCAN+rVV10, 0.35 (39%) in optB88-vdW and 0.16 (18%) in RPBE. On average rev-vdW-DF2 put the 7 from the gas 0.56 eV (77%) too low, the 5 splittings on the surface 0.29 eV (31%) too low and the 3 recombinations 0.28 eV (22%) too high. In rev-vdW-DF2, 29 differences between them of over 0.2 eV (0.87 on average) were 58% off, and 86% had the right sign. So rev-vdW-DF2 missed our pass mark (0.2 eV and 25%, with differences under 50% off and 85% right in sign). RPBE met it. Trends between faces are barely tested. No measured case had a halogen, a precursor or a large ligand, or was on Mo or a silicide.", "A random 162 steps were searched again on PET-MAD alone, about three times as hard and from another seed. In rev-vdW-DF2 its top was over 0.1 eV lower (about 14% of a typical barrier) in 24, and that much higher in 11. Only 10 of the lower ones were converged saddles that lead to the products, and those were at most 0.5 eV lower.", "As a test of the program alone, VASP made r²SCAN+rVV10 single points on the same structures for 1099 steps of smaller fragments without spin. Its barriers differed from our DFT code's by a mean 0.004 eV (0.6% of their mean size), and by at most 0.03."], "outcome": "The top is a saddle that was converged on DFT's forces, with a negative curvature along its mode. DFT relaxations from its two sides gave the structures before and after it. Those could stop at 0.05 eV/Å, so either may be a shelf and no true minimum.", "top_above_the_reactants_eV": {"rev-vdW-DF2": 0.96, "r²SCAN+rVV10": 1.15, "optB88-vdW": 0.98, "RPBE": 0.9, "range": "0.25 eV, 25% of their mean size (0.19 eV without RPBE)"}, "reaction_energy_eV": {"rev-vdW-DF2": 0.14, "r²SCAN+rVV10": 0.28, "optB88-vdW": 0.12, "RPBE": -0.18, "range": "0.46 eV, 256% of their mean size (0.16 eV without RPBE)", "signs": "differ, but only by RPBE's"}, "rates": {"about": "By transition-state theory, at kT/h over the highest in free energy of the top and the two sides, with no tunnelling, diffusion or count of equivalent paths. Where two fragments meet, a constant is per site, and is to be multiplied by both coverages. The adsorbate's atoms vibrate harmonically on a rigid slab, with imaginary modes and those under 50 cm⁻¹ raised to that, which understates the entropy of what is loosely bound.", "°C": [200, 300, 400], "forward": {"rev-vdW-DF2_zero_point_change_to_the_top_eV": -0.16, "rev-vdW-DF2_prefactor_over_the_top_at_300_°C_per_s": "5.5e+12", "log10_rate_constant_per_s": {"rev-vdW-DF2": [4.1, 5.7, 6.8], "r²SCAN+rVV10": [2.1, 4.0, 5.4], "optB88-vdW": [3.9, 5.5, 6.6], "RPBE": [4.8, 6.2, 7.2], "range": [2.7, 2.2, 1.8], "range_without_RPBE": [2.0, 1.7, 1.4]}}, "backward": {"rev-vdW-DF2_zero_point_change_to_the_top_eV": -0.1, "rev-vdW-DF2_prefactor_over_the_top_at_300_°C_per_s": "9.3e+10", "log10_rate_constant_per_s": {"rev-vdW-DF2": [3.4, 4.7, 5.6], "r²SCAN+rVV10": [2.9, 4.3, 5.2], "optB88-vdW": [2.9, 4.2, 5.2], "RPBE": [0.7, 2.4, 3.6], "range": [2.7, 2.3, 2.0], "range_without_RPBE": [0.5, 0.5, 0.4]}}}, "in_rev-vdW-DF2": {"apart": {"CH3CH(CH3)NC(CH3)NC(CH2)CH2*": "C to 1 Cu (×3); N to 2 Cu; N to 1 Cu", "O*": "O to 3 Cu", "CH3C(CH3)NC(CH3)NC(CH2)CH2*": "C to 1 Cu (×2); N to 1 Cu", "OH*": "O to 3 Cu"}, "along_the_path": {"before": {"eV_against_the_top_on_the_structures_mesh": -0.87, "parting_C15–H16_Å": 1.1, "forming_H16–O25_Å": 2.58, "bonded": "C to 1 Cu (×3); N to 1 Cu (×2); O to 3 Cu"}, "top": {"eV_against_the_top_on_the_structures_mesh": 0.0, "parting_C15–H16_Å": 1.42, "forming_H16–O25_Å": 1.15, "bonded": "C to 1 Cu (×2); N to 1 Cu (×2); O to 3 Cu"}, "after": {"eV_against_the_top_on_the_structures_mesh": -0.63, "parting_C15–H16_Å": 4.48, "forming_H16–O25_Å": 0.97, "bonded": "C to 1 Cu (×2); N to 1 Cu; O to 3 Cu"}}, "at_the_top": {"bonds_to_the_slab_Å": {"C1–Cu(s)": [2.15], "C5–Cu(s)": [2.07], "N8–Cu(s)": [1.95], "N14–Cu(s)": [2.09], "O25–Cu(s)": [1.96, 1.96, 2.02]}, "own_bonds_Å": {"C1–C4": 1.41, "C4–C5": 1.44, "C4–N8": 1.41, "N8–C9": 1.34, "C9–C10": 1.51, "C9–N14": 1.34, "N14–C15": 1.4, "C15–C17": 1.51, "C15–C21": 1.52, "H16–O25": 1.15}, "bader_charge_e": -1.31, "bader_charges_e": {"C1": -0.16, "C4": 0.32, "C5": -0.17, "N8": -1.16, "C9": 1.03, "C10": 0.03, "N14": -1.15, "C15": 0.29, "C17": 0.02, "C21": 0.03, "O25": -1.03}, "work_function_eV": {"clean": 5.04, "with_it": 4.02}, "d_band_centre_of_the_bonded_atoms_when_clean_eV": -2.45, "largest_move_of_a_slab_atom_Å": 0.25, "wavenumbers_cm-1": "1024i 60 62 93 96 122 142 156 170 200 231 235 259 271 298 311 316 326 338 395 419 451 477 504 546 558 640 648 702 727 776 798 831 872 903 916 956 965 984 1006 1022 1061 1100 1113 1190 1219 1255 1296 1305 1338 1354 1355 1394 1404 1409 1415 1419 1430 1437 1440 1451 1466 2866 2909 2915 2966 2973 3000 3001 3006 3030 3032 3045 3081 3117", "structure_Å": "C1 0.00 0.00 2.27; H2 -0.95 0.49 2.49; H3 0.11 -1.02 2.63; C4 1.15 0.80 2.14; C5 2.50 0.28 2.13; H6 3.27 0.99 2.45; H7 2.62 -0.72 2.53; N8 0.99 2.18 1.85; C9 0.42 3.03 2.71; C10 0.38 2.64 4.17; H11 -0.61 2.29 4.49; H12 1.10 1.84 4.37; H13 0.64 3.51 4.80; N14 0.06 4.24 2.29; C15 -0.65 5.17 3.06; H16 -1.58 5.67 2.12; C17 0.10 6.45 3.36; H18 -0.57 7.22 3.76; H19 0.91 6.27 4.09; H20 0.58 6.84 2.44; C21 -1.71 4.74 4.06; H22 -2.44 5.56 4.19; H23 -2.26 3.86 3.70; H24 -1.31 4.52 5.06; O25 -2.23 5.99 1.23; Cu(s) 0.13 0.05 0.12; Cu(s) 2.81 0.13 0.09; Cu(s) 1.51 2.45 0.00; Cu(s) 0.24 4.61 0.24; Cu(s) -2.38 4.47 0.01; Cu(s) -3.68 6.80 0.08; Cu(s) -0.99 6.87 -0.02"}}, "notes": ["Whatever has over nine atoms other than H is in a wider cell than the rest. Each energy is taken against its own cell's clean slab."], "run_times": ["a search for a fragment's poses with the learned potential PET-MAD (124 atoms): 1,663 s on 16 vCPUs (AMD EPYC).", "a search for a step's saddles with the learned potential PET-MAD (125 atoms): 2,464 s on 16 vCPUs (AMD EPYC).", "rev-vdW-DF2 search for a saddle and its ends in our DFT code, with the learned potential PET-MAD choosing the steps, 2 runs (125 atoms): 1,526 to 3,456 s each on 16 vCPUs (AMD EPYC, Intel Xeon).", "rev-vdW-DF2 relaxation of a slab in our DFT code (100 atoms): 52 s on 16 vCPUs (AMD EPYC).", "rev-vdW-DF2 single point on a slab in our DFT code, with a search for lower electronic states, 3 runs (100 to 125 atoms): 39 to 812 s each on 16 vCPUs (AMD EPYC, Intel Xeon).", "r²SCAN+rVV10 single point on a slab in our DFT code, with a search for lower electronic states, 2 runs (100 to 125 atoms): 264 to 517 s each on 16 vCPUs (AMD EPYC, Intel Xeon).", "optB88-vdW single point on a slab in our DFT code, with a search for lower electronic states, 2 runs (100 to 125 atoms): 142 to 194 s each on 16 vCPUs (Intel Xeon).", "RPBE single point on a slab in our DFT code, with a search for lower electronic states, 2 runs (100 to 125 atoms): 78 to 118 s each on 16 vCPUs (AMD EPYC, Intel Xeon).", "searches for saddles and their ends with a learned potential, and not DFT (125 atoms): 23 s on one shared H100.", "rev-vdW-DF2 force constants of an adsorbate by finite differences in our DFT code, 5 runs (125 atoms): 961 to 2,500 s each on 16 vCPUs (AMD EPYC, Intel Xeon)."]}